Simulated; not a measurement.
{"formula": "Hf3Ni3As4", "space_group": "I-43d", "property": "lattice thermal conductivity", "of": {"temperature_K": 600}, "method": {"name": "the phonons' Boltzmann equation with three-phonon, four-phonon and isotope scattering, and wave-like tunnelling between branches, on forces from r²SCAN", "program": "The DFT code, phono3py 4.13 and FourPhonon 1.3, with our own scripts for the force constants", "known_error": "In our test of r²SCAN near 300 K on 44 crystals that are bonded in three dimensions, it lay typically 13% above single crystals' measured values and 50% above polycrystals', and one in ten was off by a factor of 2."}, "notes": ["The crystal is taken as perfectly ordered, and any mixing of its elements on one kind of site, as in a solid solution, would usually lower the conductivity, and greatly if their masses differ widely.", "The conductivity is a mean over directions, for the perfect lattice as it is at 0 K, whether or not that survives to this temperature.", "The force constants were fitted to the forces in 50 randomly displaced supercells, with Born charges found by perturbation theory with r²SCAN.", "The strongest bonds set the cubic forces' share, which says little of a loosely held atom.", "The carriers' medians are weighted by the heat that each mode carries, and that of the free path needn't be the product of the other two. These medians follow whichever modes still carry the heat, so more scattering can raise them.", "Branches are counted from the lowest at each wavevector.", "The phonons' mesh has 343 wavevectors, and a listed mode's share of the heat is that of all its equivalent wavevectors together. The modes nearest Γ also stand for the longer waves that the mesh misses, so their shares, and those of the lowest frequencies, depend on the mesh.", "Tunnelling between branches is in the conductivity, and is left out of the shares of the heat and of the medians.", "Wavevectors q are in the reciprocal axes of the conventional cell.", "The values leave out spin–orbit coupling."], "values": {"conductivity_W_per_m_K": 1.6, "isotopically_pure_conductivity_W_per_m_K": 1.6, "conductivity_in_100_nm_grains_W_per_m_K": 1.2, "frequency_below_which_heat_is_carried_in_100_nm_grains_cm-1": {"50%": 47, "90%": 158}, "percent_of_heat_by_the_lowest_three_branches_in_100_nm_grains": 71, "lattice_thermal_diffusivity_mm2_per_s": 0.61, "isochoric_heat_capacity_MJ_per_m3_K": 2.58, "heat_carriers": {"median_free_path_nm": 25, "median_speed_km_per_s": 2.4, "median_lifetime_ps": 11, "percent_of_heat_capacity_that_carries_half_the_heat": 0.39}, "frequency_below_which_heat_is_carried_cm-1": {"50%": 37, "90%": 123}, "percent_of_heat_by_frequency_cm-1": {"0 to 40": 53, "40 to 60": 18, "60 to 80": 9, "80 to 100": 5, "100 to 120": 4, "120 to 140": 1, "140 to 160": 3, "160 to 180": 2, "180 to 200": 2, "over 200": 3}, "percent_of_heat_by_branch": {"1": 23, "2": 25, "3": 30, "4": 1, "5": 1, "6": 1, "7 to 60": 20}, "modes_that_carry_the_most_heat": [{"branch": 3, "at": "q = (1/7, 1/7, 0)", "equivalent_wavevectors": 12, "frequency_cm-1": 38, "speed_km_per_s": 4.5, "lifetime_ps": 15, "percent_of_heat": 18.6}, {"branch": 2, "at": "q = (1/7, 1/7, 0)", "equivalent_wavevectors": 12, "frequency_cm-1": 22, "speed_km_per_s": 2.7, "lifetime_ps": 26, "percent_of_heat": 11.1}, {"branch": 1, "at": "q = (1/7, 1/7, 0)", "equivalent_wavevectors": 12, "frequency_cm-1": 21, "speed_km_per_s": 2.6, "lifetime_ps": 25, "percent_of_heat": 10.4}, {"branch": 2, "at": "q = (2/7, 1/7, 1/7)", "equivalent_wavevectors": 24, "frequency_cm-1": 36, "speed_km_per_s": 2.3, "lifetime_ps": 11, "percent_of_heat": 5.5}, {"branch": 3, "at": "q = (2/7, 1/7, 1/7)", "equivalent_wavevectors": 24, "frequency_cm-1": 62, "speed_km_per_s": 3.2, "lifetime_ps": 5.6, "percent_of_heat": 5.4}, {"branch": 3, "at": "q = (2/7, 0, 0)", "equivalent_wavevectors": 6, "frequency_cm-1": 53, "speed_km_per_s": 4.2, "lifetime_ps": 11, "percent_of_heat": 4.9}, {"branch": 1, "at": "q = (2/7, 1/7, 1/7)", "equivalent_wavevectors": 24, "frequency_cm-1": 34, "speed_km_per_s": 2.1, "lifetime_ps": 10, "percent_of_heat": 4.0}, {"branch": 2, "at": "q = (3/7, 2/7, 1/7)", "equivalent_wavevectors": 48, "frequency_cm-1": 50, "speed_km_per_s": 1.6, "lifetime_ps": 4.5, "percent_of_heat": 1.9}], "heat_capacity_weighted_anharmonic_linewidth_percent_of_frequency": 2.6, "cubic_forces_at_classical_thermal_displacements_percent_of_harmonic": 22, "four_phonon_percent_of_heat_carrying_phonons_scattering": 9, "tunnelling_percent_of_conductivity": 15}, "structure": {"cell": {"a": 8.585}, "sites": [["Hf", "12a", 0.375, 0, 0.25], ["Ni", "12b", 0.875, 0, 0.25], ["As", "16c", 0.0802, 0.0802, 0.0802]], "relaxed_in": "r²SCAN", "starting_structure": "a calculated one from the Alexandria database"}, "ground_state": {"method": "r²SCAN", "program": "dft", "energy_above_hull_meV_per_atom": 0, "magnetic_order": "none"}, "notes_on_the_results": {"notes": ["The conductivity would be 9% higher without four-phonon scattering, and unchanged in the relaxation-time approximation.", "Our own correction for the longest sound waves, which phono3py's mesh samples poorly, gives 18% of the conductivity.", "The grains' walls are taken to scatter every phonon. The conductivity in grains includes 0.24 W/(m K) of tunnelling, which was calculated again with the walls' scattering added to the modes' widths.", "Tunnelling isn't calculated again for the mean values without four-phonon scattering and with one isotope of each element, but is held at 0.24 W/(m K).", "By the fitted force constants, the lowest optical mode at Γ is 77 cm⁻¹, with 99% of its kinetic energy on Hf; and the lowest mode of the waves that double the cell, at N, is 59 cm⁻¹, moving the atoms mostly across the wavevector, with 76% of its kinetic energy on Hf, 12% on As and 12% on Ni. A mode can be low because its atoms are heavy, so these shares needn't show which atom is held most loosely.", "A separate calculation of its harmonic spectrum, by frozen waves, found no imaginary mode at its own wavevectors.", "The remaining notes are on the crystal's structure and ground state.", "At its size, the gap in r²SCAN is typically 20 to 40% too narrow, by our tests, and can be under half the real one."]}, "run_times": {"this_property": ["Drawing of randomly displaced supercells: 2 s on 4 vCPUs (AMD EPYC).", "r²SCAN single point, 54 runs: from 17 s (60 atoms, 2×2×2 k-mesh) to 1.8 min (100 atoms, 2×2×2 k-mesh) on 16 vCPUs, summing to 39 min.", "r²SCAN DFPT permittivity and Born charges with their ground state (20 atoms, 5×5×5 k-mesh, further k-points of its own for the field's response): 34 s on 16 vCPUs (AMD EPYC).", "phono3py and FourPhonon, phonon Boltzmann transport with three-phonon scattering and randomly sampled four-phonon processes, after a fit of force constants to given forces (20 atoms, 343 three-phonon q-points): 93 s on 16 vCPUs (AMD EPYC).", "Together these used 11 vCPU-hours."]}}